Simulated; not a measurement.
{"material": "Hf₂Cu on diamond(110)", "family": "contacts to diamond", "design": {"semiconductor": "diamond", "face": "(110)", "contact": "Hf2Cu", "termination": null}, "name": "Hf₂Cu on diamond(110)", "semiconductor": "diamond", "semiconductor_face": "(110)", "contact": "Hf2Cu", "contact_structure": "relaxed from COD 1524980", "contact_space_group": "I4/mmm", "spin": "none, so any magnetic order is left out", "terminating_element": null, "segregated_element": null, "method": "Periodic cells of alternating semiconductor and contact, each with two interfaces and its own orientation of the contact, which takes the strain. The learned potential PET-MAD chose each cell's endings and arrangement. Our DFT code then relaxed all but the semiconductor's middle in r²SCAN (PAW, 480 eV). A barrier joins r²SCAN's Fermi level to the bulk's HSE06 band edges through the electrostatic potential in that middle, with spin–orbit coupling in the valence edge. It and the interface energy are means of the cell's two interfaces. The interface energy is against the bulk semiconductor and the strained contact, whose strain energy is the learned potential's, at the chemical potentials given, which are in the middle of any range that is left free, and against the pure element for any added atoms. That with no reservoir has each cell at the potentials that favour it least, of those that the two crystals allow. A relaxation has settled once its forces are under 0.12 eV/Å and the next step promises under 0.03 eV, or once they are under 0.35 eV/Å and two steps have gained under 0.03 eV.", "check_against_measurements": {"summary": "This method failed its comparison with measurements on such contacts. Against published hole barriers of 38 contacts on bare or terminated diamond, it was 0.62 eV off (root mean square), and 0.31 eV too high on average. The difference between two contacts or terminations was 0.66 eV off, which ties with the 0.67 eV of predicting none. Compounds and interface energies are unchecked. That comparison came before terminated faces were made to keep their order, and a rerun of most of those cases was no better. The calculated gap is 5.30 eV, against a measured 5.47 (as quoted by Baumann and Nemanich, Journal of Applied Physics 83, 2072, 1998). So these values are this method's, and aren't known to be a real contact's.", "properties": {}}, "notes": ["every interface is clean and at 0 K; the search lets the outer 3 to 4 Å of each crystal mix, which for a reactive metal can take up most or all of the contact, as that may be only 11 Å thick", "the search is short and can miss the lowest arrangement, and the barriers have no image lowering or band bending", "the k-mesh is shifted to leave out the zone's centre, so states at a band's very edge aren't sampled; a negative barrier means that the Fermi level lies in the band, and its size is rough", "VASP supplied the band edges' small steps from the k-mesh to the true extrema, and the spin–orbit shift"], "electron_barrier_eV": 4.27, "hole_barrier_eV": 1.03, "hse06_band_gap_eV": 5.3, "interface_energy_J_per_m2": 2.87, "interface_energy_with_no_reservoir_J_per_m2": 3.01, "values_are": "means over the cells", "cells_without_a_result": 0, "barrier_standard_error_eV": 0.1, "barrier_standard_error_is": "from the 0.14 eV by which such a contact's cells usually scatter", "chemical_potentials_against_the_elements_eV": {"C": 0.0, "Hf": -0.12, "Cu": -0.23}, "cells": [{"contact_face": "(001)", "contact_strains_percent": [7.0, 0.8], "area_angstrom2": 53.8, "formula": "C146Cu10Hf30", "electron_barrier_eV": 4.31, "hole_barrier_eV": 0.99, "interface_energy_J_per_m2": 2.88, "k_mesh": [4, 4, 1], "largest_force_eV_per_angstrom": 0.222, "relaxation_settled": true, "thickest_mixed_layer_angstrom": 0.0, "contact_atoms": 40, "contact_atoms_over_3.6_angstrom_from_the_semiconductors": 28, "structure_from_the_learned_potential": {"lattice_angstrom": [[0.0, 7.121, 0.0], [-7.553, 0.0, 0.0], [-3.46, -3.319, 30.313]], "species": ["Hf", "Hf", "Hf", "Hf", "Hf", "Hf", "Hf", "Hf", "Hf", "Hf", "C", "C", "C", "C", "C", "C", "C", "C", "C", "C", "C", "C", "C", "C", "C", "C", "C", "C", "C", "C", "C", "C", "C", "C", "C", "C", "C", "C", "C", "C", "C", "C", "C", "C", "C", "C", "C", "C", "C", "C", "C", "C", "C", "C", "C", "C", "C", "C", "C", "C", "C", "C", "C", "C", "C", "C", "C", "C", "C", "C", "C", "C", "C", "C", "C", "C", "C", "C", "C", "C", "C", "C", "C", "C", "C", "C", "C", "C", "C", "C", "C", "C", "C", "C", "C", "C", "C", "C", "C", "C", "C", "C", "C", "C", "C", "C", "C", "C", "C", "C", "C", "C", "C", "C", "C", "C", "C", "C", "C", "C", "C", "C", "C", "C", "C", "C", "C", "C", "C", "C", "C", "C", "C", "C", "C", "C", "C", "C", "C", "C", "C", "C", "C", "C", "C", "C", "C", "C", "C", "C", "C", "C", "C", "C", "C", "C", "Hf", "Hf", "Hf", "Hf", "Hf", "Hf", "Hf", "Hf", "Hf", "Hf", "Cu", "Cu", "Cu", "Cu", "Cu", "Hf", "Hf", "Hf", "Hf", "Hf", "Hf", "Hf", "Hf", "Hf", "Hf", "Cu", "Cu", "Cu", "Cu", "Cu"], "cartesian_positions_angstrom": [[-0.409, 0.556, -10.97], [-3.414, 6.185, -10.985], [-2.002, 3.335, -10.96], [-4.897, 1.892, -10.947], [-6.34, 4.813, -10.682], [-1.131, 5.605, -8.897], [-7.278, 2.605, -8.824], [-2.585, 1.14, -8.763], [-5.899, 7.066, -8.69], [-4.155, 3.868, -8.628], [-6.345, 4.784, -8.493], [-6.283, 5.363, -7.016], [-2.472, 6.213, -6.953], [-3.748, 5.38, -6.924], [-3.799, 1.824, -6.92], [-1.278, 1.845, -6.929], [-6.318, 1.776, -6.913], [-7.549, 6.213, -6.915], [-5.068, 2.631, -6.91], [-2.557, 2.647, -6.891], [-4.992, 6.217, -6.887], [-1.233, 5.359, -6.815], [-0.026, 2.642, -6.779], [-2.514, 0.015, -5.69], [-1.26, 0.882, -5.695], [-7.552, 0.011, -5.688], [-3.777, 0.875, -5.679], [-6.296, 4.44, -5.694], [-2.522, 3.584, -5.672], [-5.039, 3.577, -5.676], [-3.766, 4.451, -5.67], [-6.294, 0.869, -5.662], [-5.027, 7.126, -5.668], [-1.263, 4.442, -5.629], [-0.004, 3.579, -5.636], [-6.292, 5.342, -4.42], [-2.512, 2.675, -4.406], [-3.774, 1.788, -4.416], [-2.522, 6.234, -4.403], [-5.043, 2.677, -4.403], [-1.262, 1.774, -4.409], [-3.787, 5.344, -4.404], [-6.296, 1.777, -4.4], [-0.003, 6.232, -4.411], [-5.042, 6.244, -4.408], [-1.265, 5.346, -4.385], [-7.554, 2.674, -4.385], [0.0, 0.0, -3.147], [-1.259, 4.451, -3.147], [0.0, 3.561, -3.147], [-1.259, 0.89, -3.147], [-5.036, 0.0, -3.147], [-6.294, 4.451, -3.147], [-5.036, 3.561, -3.147], [-6.294, 0.89, -3.147], [-2.518, 0.0, -3.147], [-3.777, 4.451, -3.147], [-2.518, 3.561, -3.147], [-3.777, 0.89, -3.147], [-6.294, 1.78, -1.888], [0.0, 6.231, -1.888], [-6.294, 5.341, -1.888], [0.0, 2.67, -1.888], [-3.777, 1.78, -1.888], [-5.036, 6.231, -1.888], [-3.777, 5.341, -1.888], [-5.036, 2.67, -1.888], [-1.259, 1.78, -1.888], [-2.518, 6.231, -1.888], [-1.259, 5.341, -1.888], [-2.518, 2.67, -1.888], [-5.036, 3.561, -0.629], [-6.294, 0.89, -0.629], [-5.036, 0.0, -0.629], [-6.294, 4.451, -0.629], [-2.518, 3.561, -0.629], [-3.777, 0.89, -0.629], [-2.518, 0.0, -0.629], [-3.777, 4.451, -0.629], [0.0, 3.561, -0.629], [-1.259, 0.89, -0.629], [0.0, 0.0, -0.629], [-1.259, 4.451, -0.629], [-3.777, 5.341, 0.629], [-5.036, 2.67, 0.629], [-3.777, 1.78, 0.629], [-5.036, 6.231, 0.629], [-1.259, 5.341, 0.629], [-2.518, 2.67, 0.629], [-1.259, 1.78, 0.629], [-2.518, 6.231, 0.629], [-6.294, 5.341, 0.629], [-7.553, 2.67, 0.629], [-6.294, 1.78, 0.629], [-7.553, 6.231, 0.629], [-2.518, 0.0, 1.888], [-3.777, 4.451, 1.888], [-2.518, 3.561, 1.888], [-3.777, 0.89, 1.888], [0.0, 0.0, 1.888], [-1.259, 4.451, 1.888], [0.0, 3.561, 1.888], [-1.259, 0.89, 1.888], [-5.036, 0.0, 1.888], [-6.294, 4.451, 1.888], [-5.036, 3.561, 1.888], [-6.294, 0.89, 1.888], [-1.259, 1.78, 3.147], [-2.518, 6.231, 3.147], [-1.259, 5.341, 3.147], [-2.518, 2.67, 3.147], [-6.294, 1.78, 3.147], [-7.553, 6.231, 3.147], [-6.294, 5.341, 3.147], [-7.553, 2.67, 3.147], [-3.777, 1.78, 3.147], [-5.036, 6.231, 3.147], [-3.777, 5.341, 3.147], [-5.036, 2.67, 3.147], [-5.031, 0.001, 4.389], [-3.768, 4.452, 4.396], [0.006, 0.005, 4.404], [-1.253, 4.453, 4.401], [-0.002, 3.554, 4.392], [-5.03, 3.554, 4.406], [-2.51, 3.552, 4.41], [-6.287, 0.892, 4.407], [-2.512, 0.014, 4.408], [-1.251, 0.896, 4.4], [-6.298, 4.444, 4.422], [-3.776, 0.894, 4.415], [-5.032, 6.216, 5.633], [-3.771, 5.361, 5.644], [-0.002, 2.678, 5.658], [-1.266, 5.35, 5.668], [0.005, 6.227, 5.674], [-6.295, 1.803, 5.666], [-2.509, 6.22, 5.675], [-1.252, 1.797, 5.675], [-2.525, 2.655, 5.696], [-6.298, 5.365, 5.68], [-5.04, 2.664, 5.691], [-3.778, 1.797, 5.69], [-5.02, 0.031, 6.773], [-3.789, 4.433, 6.816], [-2.486, 0.028, 6.895], [-0.033, 3.592, 6.874], [-1.24, 0.84, 6.911], [-7.526, 0.037, 6.911], [-5.033, 3.591, 6.91], [-6.281, 0.887, 6.903], [-1.276, 4.421, 6.92], [-3.766, 0.82, 6.916], [-2.548, 3.59, 6.95], [-6.295, 4.447, 7.003], [-6.254, 5.006, 8.492], [-0.894, 5.925, 8.634], [-6.699, 2.733, 8.686], [-2.463, 1.531, 8.76], [-5.337, 0.052, 8.824], [-3.911, 4.192, 8.9], [-6.261, 4.967, 10.689], [-0.147, 0.776, 10.944], [-3.046, 6.46, 10.965], [-1.635, 3.609, 10.983], [-4.645, 2.114, 10.966], [-5.426, -0.143, 12.426], [-4.061, 4.371, 12.403], [-2.338, 1.469, 12.61], [-0.704, 5.688, 12.555], [-6.931, 2.989, 12.547], [-3.137, 6.411, 14.123], [-1.637, 3.618, 14.149], [-0.064, 0.744, 14.134], [-6.12, 5.016, 14.189], [-4.644, 2.161, 14.112], [-5.37, 0.06, 16.192], [-3.864, 4.31, 16.202], [-2.385, 1.452, 16.12], [-0.889, 5.725, 16.181], [-6.871, 2.855, 16.166], [-0.255, 0.786, 17.762], [-6.173, 5.009, 17.702], [-4.441, 2.098, 17.902], [-3.084, 6.614, 17.883], [-1.59, 3.477, 17.772]]}, "structure_relaxed_in_r2scan": {"lattice_angstrom": [[0.0, 7.121, 0.0], [-7.553, 0.0, 0.0], [-3.239, -3.12, 30.468]], "species": ["Hf", "Hf", "Hf", "Hf", "Hf", "Hf", "Hf", "Hf", "Hf", "Hf", "C", "C", "C", "C", "C", "C", "C", "C", "C", "C", "C", "C", "C", "C", "C", "C", "C", "C", "C", "C", "C", "C", "C", "C", "C", "C", "C", "C", "C", "C", "C", "C", "C", "C", "C", "C", "C", "C", "C", "C", "C", "C", "C", "C", "C", "C", "C", "C", "C", "C", "C", "C", "C", "C", "C", "C", "C", "C", "C", "C", "C", "C", "C", "C", "C", "C", "C", "C", "C", "C", "C", "C", "C", "C", "C", "C", "C", "C", "C", "C", "C", "C", "C", "C", "C", "C", "C", "C", "C", "C", "C", "C", "C", "C", "C", "C", "C", "C", "C", "C", "C", "C", "C", "C", "C", "C", "C", "C", "C", "C", "C", "C", "C", "C", "C", "C", "C", "C", "C", "C", "C", "C", "C", "C", "C", "C", "C", "C", "C", "C", "C", "C", "C", "C", "C", "C", "C", "C", "C", "C", "C", "C", "C", "C", "C", "C", "Hf", "Hf", "Hf", "Hf", "Hf", "Hf", "Hf", "Hf", "Hf", "Hf", "Cu", "Cu", "Cu", "Cu", "Cu", "Hf", "Hf", "Hf", "Hf", "Hf", "Hf", "Hf", "Hf", "Hf", "Hf", "Cu", "Cu", "Cu", "Cu", "Cu"], "cartesian_positions_angstrom": [[-0.503, 0.49, -11.011], [-3.42, 6.117, -11.006], [-2.151, 3.228, -10.954], [-4.971, 1.742, -10.925], [-6.422, 4.692, -10.658], [-1.162, 5.529, -8.9], [-7.493, 2.488, -8.882], [-2.62, 1.011, -8.744], [-6.012, 7.035, -8.644], [-4.217, 3.713, -8.601], [-6.374, 4.726, -8.473], [-6.298, 5.341, -7.002], [-2.5, 6.201, -6.966], [-3.76, 5.339, -6.942], [-3.784, 1.861, -6.906], [-1.275, 1.85, -6.911], [-6.308, 1.8, -6.918], [-7.555, 6.197, -6.908], [-5.059, 2.645, -6.848], [-2.536, 2.643, -6.831], [-4.99, 6.184, -6.883], [-1.258, 5.366, -6.81], [-0.005, 2.651, -6.786], [-2.519, 0.006, -5.701], [-1.266, 0.87, -5.698], [-7.554, 0.004, -5.691], [-3.782, 0.864, -5.681], [-6.287, 4.445, -5.669], [-2.516, 3.607, -5.668], [-5.036, 3.579, -5.661], [-3.771, 4.46, -5.659], [-6.3, 0.87, -5.677], [-5.037, 7.111, -5.678], [-1.25, 4.454, -5.642], [0.007, 3.583, -5.648], [-6.292, 5.351, -4.42], [-2.516, 2.668, -4.412], [-3.771, 1.781, -4.416], [-2.517, 6.235, -4.412], [-5.031, 2.671, -4.401], [-1.258, 1.782, -4.418], [-3.776, 5.348, -4.404], [-6.287, 1.78, -4.409], [-0.0, 6.237, -4.41], [-5.032, 6.233, -4.397], [-1.257, 5.349, -4.389], [-7.546, 2.669, -4.392], [0.0, 0.0, -3.147], [-1.259, 4.451, -3.147], [0.0, 3.561, -3.147], [-1.259, 0.89, -3.147], [-5.036, 0.0, -3.147], [-6.294, 4.451, -3.147], [-5.036, 3.561, -3.147], [-6.294, 0.89, -3.147], [-2.518, 0.0, -3.147], [-3.777, 4.451, -3.147], [-2.518, 3.561, -3.147], [-3.777, 0.89, -3.147], [-6.294, 1.78, -1.888], [0.0, 6.231, -1.888], [-6.294, 5.341, -1.888], [0.0, 2.67, -1.888], [-3.777, 1.78, -1.888], [-5.036, 6.231, -1.888], [-3.777, 5.341, -1.888], [-5.036, 2.67, -1.888], [-1.259, 1.78, -1.888], [-2.518, 6.231, -1.888], [-1.259, 5.341, -1.888], [-2.518, 2.67, -1.888], [-5.036, 3.561, -0.629], [-6.294, 0.89, -0.629], [-5.036, 0.0, -0.629], [-6.294, 4.451, -0.629], [-2.518, 3.561, -0.629], [-3.777, 0.89, -0.629], [-2.518, 0.0, -0.629], [-3.777, 4.451, -0.629], [0.0, 3.561, -0.629], [-1.259, 0.89, -0.629], [0.0, 0.0, -0.629], [-1.259, 4.451, -0.629], [-3.777, 5.341, 0.629], [-5.036, 2.67, 0.629], [-3.777, 1.78, 0.629], [-5.036, 6.231, 0.629], [-1.259, 5.341, 0.629], [-2.518, 2.67, 0.629], [-1.259, 1.78, 0.629], [-2.518, 6.231, 0.629], [-6.294, 5.341, 0.629], [-7.553, 2.67, 0.629], [-6.294, 1.78, 0.629], [-7.553, 6.231, 0.629], [-2.518, 0.0, 1.888], [-3.777, 4.451, 1.888], [-2.518, 3.561, 1.888], [-3.777, 0.89, 1.888], [0.0, 0.0, 1.888], [-1.259, 4.451, 1.888], [0.0, 3.561, 1.888], [-1.259, 0.89, 1.888], [-5.036, 0.0, 1.888], [-6.294, 4.451, 1.888], [-5.036, 3.561, 1.888], [-6.294, 0.89, 1.888], [-1.259, 1.78, 3.147], [-2.518, 6.231, 3.147], [-1.259, 5.341, 3.147], [-2.518, 2.67, 3.147], [-6.294, 1.78, 3.147], [-7.553, 6.231, 3.147], [-6.294, 5.341, 3.147], [-7.553, 2.67, 3.147], [-3.777, 1.78, 3.147], [-5.036, 6.231, 3.147], [-3.777, 5.341, 3.147], [-5.036, 2.67, 3.147], [-5.035, 0.003, 4.391], [-3.777, 4.449, 4.394], [0.003, 0.002, 4.397], [-1.263, 4.447, 4.406], [-0.007, 3.561, 4.397], [-5.032, 3.56, 4.405], [-2.522, 3.558, 4.413], [-6.294, 0.892, 4.41], [-2.514, 0.007, 4.408], [-1.257, 0.891, 4.418], [-6.298, 4.44, 4.42], [-3.772, 0.893, 4.419], [-5.039, 6.212, 5.648], [-3.778, 5.346, 5.647], [0.001, 2.684, 5.679], [-1.259, 5.337, 5.662], [0.006, 6.22, 5.659], [-6.289, 1.804, 5.676], [-2.513, 6.192, 5.666], [-1.254, 1.811, 5.68], [-2.518, 2.667, 5.703], [-6.298, 5.35, 5.668], [-5.037, 2.674, 5.687], [-3.775, 1.805, 5.7], [-5.026, 0.022, 6.786], [-3.776, 4.426, 6.81], [-2.494, 0.03, 6.833], [-0.047, 3.609, 6.882], [-1.249, 0.818, 6.905], [-7.528, 0.03, 6.848], [-5.034, 3.594, 6.91], [-6.278, 0.874, 6.918], [-1.275, 4.455, 6.944], [-3.757, 0.824, 6.911], [-2.534, 3.592, 6.966], [-6.293, 4.449, 7.002], [-6.22, 5.06, 8.474], [-0.823, 6.077, 8.598], [-6.586, 2.749, 8.641], [-2.423, 1.649, 8.748], [-5.106, 0.175, 8.881], [-3.886, 4.25, 8.9], [-6.18, 5.088, 10.658], [-0.075, 0.919, 10.926], [-2.898, 6.55, 10.955], [-1.63, 3.662, 11.009], [-4.549, 2.168, 11.011], [-5.356, -0.104, 12.429], [-4.004, 4.472, 12.407], [-2.167, 1.528, 12.675], [-0.576, 5.812, 12.538], [-6.866, 3.099, 12.552], [-3.068, 6.488, 14.188], [-1.514, 3.712, 14.222], [0.046, 0.822, 14.209], [-6.028, 5.107, 14.29], [-4.526, 2.268, 14.19], [-5.233, 0.159, 16.279], [-3.779, 4.378, 16.276], [-2.276, 1.541, 16.178], [-0.799, 5.824, 16.26], [-6.788, 2.935, 16.245], [-0.167, 0.837, 17.922], [-6.138, 5.12, 17.788], [-4.293, 2.182, 18.06], [-2.94, 6.757, 18.045], [-1.431, 3.553, 17.918]]}}, {"contact_face": "(101)", "contact_strains_percent": [3.8, -5.5], "area_angstrom2": 35.9, "formula": "C99Cu8Hf20", "electron_barrier_eV": 4.23, "hole_barrier_eV": 1.07, "interface_energy_J_per_m2": 2.87, "rough_electron_barriers_at_the_semiconductors_upper_and_lower_faces_from_the_field_in_its_middle_eV": [4.04, 4.42], "k_mesh": [6, 6, 1], "largest_force_eV_per_angstrom": 0.262, "relaxation_settled": true, "thickest_mixed_layer_angstrom": 0.0, "contact_atoms": 28, "contact_atoms_over_3.6_angstrom_from_the_semiconductors": 17, "structure_from_the_learned_potential": {"lattice_angstrom": [[5.035, 3.561, 0.0], [-5.035, 3.561, 0.0], [2.917, -0.151, 30.417]], "species": ["Hf", "Hf", "Cu", "Cu", "Hf", "Hf", "Hf", "Hf", "C", "C", "C", "C", "C", "C", "C", "C", "C", "C", "C", "C", "C", "C", "C", "C", "C", "C", "C", "C", "C", "C", "C", "C", "C", "C", "C", "C", "C", "C", "C", "C", "C", "C", "C", "C", "C", "C", "C", "C", "C", "C", "C", "C", "C", "C", "C", "C", "C", "C", "C", "C", "C", "C", "C", "C", "C", "C", "C", "C", "C", "C", "C", "C", "C", "C", "C", "C", "C", "C", "C", "C", "C", "C", "C", "C", "C", "C", "C", "C", "C", "C", "C", "C", "C", "C", "C", "C", "C", "C", "C", "C", "C", "C", "C", "C", "C", "C", "C", "Hf", "Hf", "Hf", "Hf", "Cu", "Cu", "Hf", "Hf", "Hf", "Hf", "Cu", "Cu", "Hf", "Hf", "Hf", "Hf", "Cu", "Cu", "Hf", "Hf"], "cartesian_positions_angstrom": [[-0.425, 6.344, -12.203], [-2.999, 4.585, -12.23], [2.202, 3.434, -11.119], [-0.605, 1.491, -10.898], [-0.727, 4.11, -10.119], [-3.296, 2.42, -9.992], [1.387, 1.9, -8.973], [3.775, 3.561, -8.638], [1.17, 4.527, -8.334], [-2.438, 3.555, -8.282], [0.028, 3.605, -8.144], [-1.311, 4.494, -8.103], [1.261, 5.372, -6.993], [-2.498, 2.659, -6.995], [-1.24, 1.757, -6.96], [0.01, 2.653, -6.93], [-0.006, 6.238, -6.913], [2.52, 2.626, -6.885], [-1.248, 5.351, -6.878], [1.28, 1.818, -6.824], [1.268, 4.455, -5.701], [-2.515, 3.56, -5.684], [2.524, 3.577, -5.682], [-0.004, 0.003, -5.675], [-1.258, 0.906, -5.686], [-3.778, 4.441, -5.667], [0.008, 3.573, -5.652], [-1.254, 4.438, -5.629], [-2.516, 2.662, -4.423], [1.256, 5.339, -4.423], [2.519, 2.674, -4.406], [0.0, 2.675, -4.4], [0.0, 6.236, -4.407], [-1.253, 1.777, -4.413], [1.257, 1.778, -4.392], [-1.256, 5.339, -4.393], [-2.518, 3.561, -3.147], [1.259, 4.451, -3.147], [0.0, 0.0, -3.147], [-1.259, 4.451, -3.147], [0.0, 3.561, -3.147], [-1.259, 0.89, -3.147], [2.518, 3.561, -3.147], [1.259, 0.89, -3.147], [-1.259, 5.341, -1.888], [-2.518, 2.67, -1.888], [1.259, 1.78, -1.888], [0.0, 6.231, -1.888], [1.259, 5.341, -1.888], [0.0, 2.67, -1.888], [-1.259, 1.78, -1.888], [2.518, 2.67, -1.888], [0.0, 0.0, -0.629], [-1.259, 4.451, -0.629], [2.518, 3.561, -0.629], [1.259, 0.89, -0.629], [-2.518, 3.561, -0.629], [1.259, 4.451, -0.629], [0.0, 3.561, -0.629], [-1.259, 0.89, -0.629], [1.259, 1.78, 0.629], [0.0, 6.231, 0.629], [-1.259, 1.78, 0.629], [2.518, 2.67, 0.629], [-1.259, 5.341, 0.629], [-2.518, 2.67, 0.629], [1.259, 5.341, 0.629], [0.0, 2.67, 0.629], [2.518, 3.561, 1.888], [1.259, 0.89, 1.888], [0.0, 3.561, 1.888], [-1.259, 0.89, 1.888], [0.0, 0.0, 1.888], [-1.259, 4.451, 1.888], [-2.518, 3.561, 1.888], [1.259, 4.451, 1.888], [-1.259, 1.78, 3.147], [2.518, 2.67, 3.147], [1.259, 5.341, 3.147], [0.0, 2.67, 3.147], [1.259, 1.78, 3.147], [0.0, 6.231, 3.147], [-1.259, 5.341, 3.147], [-2.518, 2.67, 3.147], [1.25, 4.446, 4.387], [3.785, 4.443, 4.396], [2.515, 3.555, 4.412], [0.003, 0.002, 4.408], [-0.005, 3.566, 4.407], [-1.26, 4.458, 4.416], [-2.522, 3.573, 4.419], [1.251, 0.898, 4.433], [-2.524, 2.632, 5.584], [1.26, 5.361, 5.63], [-1.258, 1.8, 5.656], [-0.003, 6.242, 5.67], [2.51, 2.662, 5.677], [-0.007, 2.693, 5.686], [-1.277, 5.345, 5.699], [1.248, 1.795, 5.719], [-0.002, 3.657, 6.882], [1.301, 4.457, 6.892], [2.516, 3.589, 6.896], [3.735, 4.445, 6.892], [0.014, 0.022, 6.918], [-1.192, 4.529, 6.974], [1.128, 0.989, 7.038], [-2.535, 2.976, 7.793], [2.14, 2.26, 8.72], [0.106, 4.928, 8.742], [-0.445, 0.814, 8.948], [2.248, 4.769, 10.195], [-1.03, 3.137, 10.288], [-3.447, 3.754, 11.061], [-1.027, 5.744, 11.279], [1.201, 3.145, 11.996], [-1.217, 1.338, 12.269], [1.121, 5.595, 13.207], [-1.482, 3.814, 13.163], [3.446, 2.716, 14.279], [0.977, 0.929, 14.223], [0.631, 3.756, 15.168], [-1.859, 1.959, 15.235], [0.482, 6.266, 16.224], [-2.124, 4.447, 16.222], [2.834, 3.337, 17.35], [0.317, 1.592, 17.364]]}, "structure_relaxed_in_r2scan": {"lattice_angstrom": [[5.035, 3.561, 0.0], [-5.035, 3.561, 0.0], [2.93, -0.132, 30.427]], "species": ["Hf", "Hf", "Cu", "Cu", "Hf", "Hf", "Hf", "Hf", "C", "C", "C", "C", "C", "C", "C", "C", "C", "C", "C", "C", "C", "C", "C", "C", "C", "C", "C", "C", "C", "C", "C", "C", "C", "C", "C", "C", "C", "C", "C", "C", "C", "C", "C", "C", "C", "C", "C", "C", "C", "C", "C", "C", "C", "C", "C", "C", "C", "C", "C", "C", "C", "C", "C", "C", "C", "C", "C", "C", "C", "C", "C", "C", "C", "C", "C", "C", "C", "C", "C", "C", "C", "C", "C", "C", "C", "C", "C", "C", "C", "C", "C", "C", "C", "C", "C", "C", "C", "C", "C", "C", "C", "C", "C", "C", "C", "C", "C", "Hf", "Hf", "Hf", "Hf", "Cu", "Cu", "Hf", "Hf", "Hf", "Hf", "Cu", "Cu", "Hf", "Hf", "Hf", "Hf", "Cu", "Cu", "Hf", "Hf"], "cartesian_positions_angstrom": [[-0.424, 6.308, -12.137], [-3.014, 4.614, -12.174], [2.171, 3.49, -11.165], [-0.714, 1.47, -10.948], [-0.79, 4.056, -10.098], [-3.321, 2.39, -9.984], [1.34, 1.804, -9.034], [3.719, 3.586, -8.598], [1.157, 4.517, -8.283], [-2.465, 3.555, -8.218], [0.078, 3.57, -8.147], [-1.377, 4.503, -8.105], [1.251, 5.362, -6.974], [-2.517, 2.663, -6.969], [-1.253, 1.758, -6.965], [-0.011, 2.663, -6.92], [-0.004, 6.228, -6.916], [2.503, 2.628, -6.87], [-1.26, 5.351, -6.872], [1.273, 1.817, -6.837], [1.252, 4.455, -5.684], [-2.513, 3.554, -5.678], [2.514, 3.588, -5.678], [-0.006, 0.001, -5.678], [-1.259, 0.902, -5.68], [-3.778, 4.429, -5.672], [-0.004, 3.568, -5.645], [-1.257, 4.437, -5.628], [-2.518, 2.67, -4.412], [1.259, 5.346, -4.414], [2.514, 2.675, -4.408], [0.002, 2.664, -4.4], [-0.0, 6.233, -4.407], [-1.26, 1.782, -4.408], [1.262, 1.777, -4.404], [-1.261, 5.347, -4.396], [-2.518, 3.561, -3.147], [1.259, 4.451, -3.147], [0.0, 0.0, -3.147], [-1.259, 4.451, -3.147], [0.0, 3.561, -3.147], [-1.259, 0.89, -3.147], [2.518, 3.561, -3.147], [1.259, 0.89, -3.147], [-1.259, 5.341, -1.888], [-2.518, 2.67, -1.888], [1.259, 1.78, -1.888], [0.0, 6.231, -1.888], [1.259, 5.341, -1.888], [0.0, 2.67, -1.888], [-1.259, 1.78, -1.888], [2.518, 2.67, -1.888], [0.0, 0.0, -0.629], [-1.259, 4.451, -0.629], [2.518, 3.561, -0.629], [1.259, 0.89, -0.629], [-2.518, 3.561, -0.629], [1.259, 4.451, -0.629], [0.0, 3.561, -0.629], [-1.259, 0.89, -0.629], [1.259, 1.78, 0.629], [0.0, 6.231, 0.629], [-1.259, 1.78, 0.629], [2.518, 2.67, 0.629], [-1.259, 5.341, 0.629], [-2.518, 2.67, 0.629], [1.259, 5.341, 0.629], [0.0, 2.67, 0.629], [2.518, 3.561, 1.888], [1.259, 0.89, 1.888], [0.0, 3.561, 1.888], [-1.259, 0.89, 1.888], [0.0, 0.0, 1.888], [-1.259, 4.451, 1.888], [-2.518, 3.561, 1.888], [1.259, 4.451, 1.888], [-1.259, 1.78, 3.147], [2.518, 2.67, 3.147], [1.259, 5.341, 3.147], [0.0, 2.67, 3.147], [1.259, 1.78, 3.147], [0.0, 6.231, 3.147], [-1.259, 5.341, 3.147], [-2.518, 2.67, 3.147], [1.257, 4.441, 4.394], [3.782, 4.444, 4.4], [2.518, 3.56, 4.407], [0.003, 0.002, 4.41], [-0.005, 3.569, 4.403], [-1.26, 4.454, 4.407], [-2.518, 3.573, 4.414], [1.257, 0.892, 4.42], [-2.511, 2.64, 5.584], [1.27, 5.371, 5.658], [-1.256, 1.802, 5.676], [0.002, 6.234, 5.682], [2.52, 2.658, 5.673], [0.003, 2.676, 5.667], [-1.268, 5.335, 5.681], [1.256, 1.792, 5.69], [0.022, 3.616, 6.888], [1.31, 4.426, 6.921], [2.538, 3.574, 6.879], [3.727, 4.454, 6.915], [0.026, 0.014, 6.944], [-1.203, 4.454, 6.914], [1.149, 0.983, 6.973], [-2.601, 3.05, 7.894], [1.986, 2.469, 8.774], [0.001, 5.03, 8.719], [-0.498, 0.872, 8.971], [2.15, 4.864, 10.302], [-1.006, 3.17, 10.355], [-3.447, 3.887, 11.03], [-1.033, 5.842, 11.27], [1.176, 3.154, 12.067], [-1.268, 1.37, 12.353], [1.142, 5.651, 13.079], [-1.51, 3.876, 13.097], [3.446, 2.729, 14.33], [0.963, 0.953, 14.279], [0.659, 3.831, 15.168], [-1.858, 2.042, 15.272], [0.537, 6.34, 16.36], [-2.189, 4.459, 16.365], [2.865, 3.406, 17.345], [0.313, 1.697, 17.365]]}}], "notes_on_the_results": {"notes": ["the search could add or remove atoms at the chemical potentials given, as if from a reservoir, and the interface energy includes what that gained; had the two crystals been their only source, with pure elements left over, the same cells would give 3.01 J/m², or less if those elements reacted in turn"]}, "run_times": ["structure search with the learned potential PET-MAD, 2 runs (127 to 186 atoms): 630 to 1,472 s each on 16 vCPUs (AMD EPYC).", "r²SCAN relaxation in our DFT code, 2 runs (127 to 186 atoms): 404 to 485 s each on 16 vCPUs (Intel Xeon).", "r²SCAN single point in our DFT code (186 atoms): 672 s on 16 vCPUs (AMD EPYC).", "r²SCAN single point in our DFT code (127 atoms): 125 s on 16 vCPUs (AMD EPYC)."]}